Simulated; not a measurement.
{"formula": "ScFeSi", "space_group": "Pnma", "property": "phonon spectrum", "method": {"name": "harmonic phonons by finite displacements in r²SCAN", "program": "The DFT code for the forces and phonopy 4.13 for the interpolation, with our own scripts for the force constants and sums", "known_error": "In our tests on crystals that r²SCAN makes magnetic metals, the highest optical frequency at Γ, without any longitudinal shift, was typically 4% from the measured one and at worst 19% (12 crystals), but it gave a stable ferromagnet (hcp Co) a large imaginary mode in two programs."}, "notes": ["The force constants are from frozen waves at 10 distinct wavevectors, on a superlattice that is at least 13 Å across.", "The k-mesh stands for a supercell 42 Å across, and not the 48 or more that we aim at in a metal, to keep within our limits on one calculation's memory and time.", "Its magnetic state has less symmetry than its space group, as has any distortion that comes with it, which can split modes, and where it makes two kinds of one named point, the softer is listed.", "The electrons are smeared by 0.15 eV, which weakens any anomaly that comes from the Fermi surface.", "The sums over the modes are given whether or not the crystal survives to each temperature, and leave out anharmonicity, thermal expansion, the electrons' part and the spins' part.", "The k-points can move a metal's low modes far: in our tests a denser mesh raised one by half in one metal, and made a large imaginary one real in another.", "An instability that the Fermi surface causes between the calculated wavevectors could be missed, as could a weak one to a uniform strain.", "The Debye temperature is that of a Debye spectrum with the same mean frequency, and can lie far from the usual one, which rests on the sound waves.", "The dispersion's lines are in the reciprocal axes of the conventional cell, and run from Γ up to the wave that doubles the primitive cell. A point with * is interpolated, which is least sure for the lowest branches, and can make a real mode imaginary. The moments make some equivalent directions unlike. Each line is only one of those, and its indices don't say which.", "Wavevectors q are in the reciprocal axes of the conventional cell.", "The remaining notes are on the crystal's structure and ground state.", "r²SCAN can give a metal moments that are too large, or that the real one lacks, and can choose the wrong order."], "caution": "The crystal's structure or ground state is in some doubt; see the notes after the results.", "values": {"has_imaginary_modes": false, "highest_frequency_cm-1": 398, "optical_frequencies_at_gamma_cm-1": [124, 157, 157, 162, 168, 168, 176, 183, 192, 193, 207, 211, 218, 220, 222, 223, 228, 230, 234, 241, 253, 311, 323, 328, 329, 338, 349, 353, 360, 363, 365, 384, 384], "frequencies_at_zone_boundary_cm-1": {"q = (0, 0, 1/2)": [83, 83, 96, 97, 134, 136, 154, 160, 171, 176, 187, 191, 201, 202, 213, 215, 216, 216, 228, 229, 229, 231, 247, 254, 312, 321, 329, 334, 344, 344, 357, 358, 360, 364, 383, 385], "q = (1/2, 0, 0)": [89, 92, 113, 115, 135, 139, 156, 158, 170, 170, 189, 191, 199, 202, 210, 213, 218, 220, 221, 224, 232, 234, 248, 248, 299, 307, 333, 336, 347, 350, 358, 361, 366, 369, 376, 377], "q = (1/2, 0, 1/2)": [108, 113, 132, 134, 134, 135, 148, 152, 158, 165, 168, 172, 211, 215, 215, 218, 222, 224, 224, 225, 228, 231, 232, 238, 302, 316, 329, 339, 349, 352, 356, 359, 366, 369, 376, 377], "q = (0, 1/2, 0)": [111, 111, 148, 148, 156, 156, 171, 171, 174, 174, 184, 184, 192, 192, 205, 205, 209, 209, 226, 226, 234, 234, 242, 242, 323, 323, 323, 323, 342, 342, 359, 359, 367, 367, 398, 398], "q = (1/2, 1/2, 1/2)": [124, 124, 127, 127, 170, 170, 172, 172, 178, 178, 181, 181, 201, 201, 204, 204, 216, 216, 220, 220, 228, 228, 232, 232, 322, 322, 326, 326, 349, 349, 352, 352, 377, 377, 386, 386], "q = (0, 1/2, 1/2)": [125, 125, 134, 134, 158, 158, 165, 165, 173, 173, 181, 181, 197, 197, 202, 202, 217, 217, 226, 226, 239, 239, 244, 244, 318, 318, 324, 324, 343, 343, 357, 357, 371, 371, 396, 396], "q = (1/2, 1/2, 0)": [128, 128, 133, 133, 166, 166, 168, 168, 170, 170, 176, 176, 197, 197, 205, 205, 222, 222, 225, 225, 229, 229, 234, 234, 323, 323, 326, 326, 348, 348, 353, 353, 379, 379, 388, 388]}, "dispersion_cm-1": {"(ζ, 0, 0)": {"ζ = 0": [0, 0, 0, 124, 157, 157, 162, 168, 168, 176, 183, 192, 193, 207, 211, 218, 220, 222, 223, 229, 230, 234, 241, 253, 311, 323, 328, 329, 338, 349, 353, 361, 363, 365, 384, 384], "ζ = 1/4*": [48, 61, 81, 119, 145, 151, 153, 162, 171, 181, 185, 193, 198, 207, 212, 216, 218, 223, 225, 227, 229, 230, 237, 253, 306, 314, 329, 335, 342, 351, 358, 359, 364, 365, 380, 381], "ζ = 1/2": [89, 92, 113, 115, 135, 139, 156, 158, 170, 170, 189, 191, 199, 202, 210, 213, 218, 220, 221, 224, 232, 234, 248, 248, 299, 307, 333, 336, 347, 350, 358, 361, 366, 369, 376, 377]}, "(0, ζ, 0)": {"ζ = 0": [0, 0, 0, 124, 157, 157, 162, 168, 168, 176, 183, 192, 193, 207, 211, 218, 220, 222, 223, 229, 230, 234, 241, 253, 311, 323, 328, 329, 338, 349, 353, 361, 363, 365, 384, 384], "ζ = 1/4*": [97, 103, 121, 131, 133, 135, 145, 173, 176, 182, 183, 190, 192, 199, 205, 211, 214, 220, 221, 222, 232, 233, 242, 242, 307, 325, 332, 336, 347, 347, 350, 357, 373, 376, 383, 385], "ζ = 1/2": [111, 111, 148, 148, 156, 156, 171, 171, 174, 174, 184, 184, 192, 192, 205, 205, 209, 209, 226, 226, 234, 234, 242, 242, 323, 323, 323, 323, 342, 342, 359, 359, 367, 367, 398, 398]}, "(0, 0, ζ)": {"ζ = 0": [0, 0, 0, 124, 157, 157, 162, 168, 168, 176, 183, 192, 193, 207, 211, 218, 220, 222, 223, 229, 230, 234, 241, 253, 311, 323, 328, 329, 338, 349, 353, 361, 363, 365, 384, 384], "ζ = 1/4*": [43, 50, 71, 118, 135, 145, 169, 169, 174, 177, 179, 189, 196, 207, 211, 215, 218, 220, 224, 229, 230, 232, 244, 256, 310, 324, 328, 331, 339, 349, 354, 360, 361, 365, 383, 385], "ζ = 1/2": [83, 83, 96, 97, 134, 136, 154, 160, 171, 176, 187, 191, 201, 202, 213, 215, 216, 216, 228, 229, 229, 231, 247, 254, 312, 321, 329, 334, 344, 344, 357, 358, 360, 364, 383, 385]}}, "density_of_states": {"bin_width_cm-1": 20, "percent_of_modes": [0, 0, 0, 1, 1, 4, 6, 7, 10, 8, 13, 14, 3, 0, 0, 3, 8, 11, 6, 5]}, "mean_frequency_cm-1": 240, "mean_frequency_by_element_cm-1": {"Sc": 220, "Fe": 193, "Si": 307}, "debye_temperature_of_the_mean_frequency_K": 460, "widest_gap_cm-1": 43, "branch_groups": [{"branches": 24, "range_cm-1": [0, 256], "kinetic_energy_percent": {"Fe": 45, "Sc": 43, "Si": 11}}, {"branches": 12, "range_cm-1": [299, 398], "kinetic_energy_percent": {"Si": 77, "Sc": 14}}], "zero_point_energy_meV_per_atom": 44.6, "vibrational_free_energy_meV_per_atom": {"50 K": 44, "100 K": 43, "200 K": 31, "298 K": 10, "600 K": -95, "1000 K": -293}, "vibrational_entropy_J_per_K_mol_atoms": {"50 K": 1.0, "100 K": 5.6, "200 K": 16.3, "298 K": 24.6, "600 K": 41.0, "1000 K": 53.5}, "isochoric_heat_capacity_J_per_K_mol_atoms": {"50 K": 3.0, "100 K": 11.0, "200 K": 19.3, "298 K": 22.1, "600 K": 24.2, "1000 K": 24.7}, "isochoric_specific_heat_at_298_K_J_per_g_K": 0.515, "mean_on_site_force_constant_N_per_m": {"Sc": 140, "Fe": 135, "Si": 168}, "rms_displacement_along_one_axis_at_298_K_Å": {"Sc": 0.072, "Fe": 0.073, "Si": 0.074}, "rms_displacement_along_one_axis_at_0_K_Å": {"Sc": 0.044, "Fe": 0.042, "Si": 0.048}, "rms_displacement_by_axis_at_298_K_Å": {"Sc": {"a": 0.072, "b": 0.073, "c": 0.071}, "Fe": {"a": 0.071, "b": 0.078, "c": 0.069}, "Si": {"a": 0.071, "b": 0.07, "c": 0.08}}}, "structure": {"cell": {"a": 6.605, "b": 3.663, "c": 7.626}, "sites": [["Sc", "4c", -0.0315, 0.25, 0.177], ["Fe", "4c", 0.3676, 0.25, 0.9407], ["Si", "4c", 0.2305, 0.25, 0.6248]], "relaxed_in": "r²SCAN", "starting_structure": "a calculated one from the Materials Project"}, "ground_state": {"method": "r²SCAN", "program": "dft", "energy_above_hull_meV_per_atom": 0, "magnetic_order": "antiferromagnetic"}, "notes_on_the_results": {"notes": ["The zone's boundary is listed only where a wave doubles the cell. The softest mode there has 42% of its kinetic energy on Fe, 36% on Sc and 21% on Si, and moves the atoms mostly along a.", "The forces are those of its calculated antiferromagnetic order at 0 K.", "The remaining notes are on the crystal's structure and ground state.", "The crystal's relaxation moved far from the starting structure.", "In its magnetic order, a distortion shifts atoms by up to 0.02 Å, which is averaged out in the structure that is given."]}, "run_times": {"this_property": ["r²SCAN single point, 133 runs (spin-polarised): from 32 s (24 atoms, 192 k-points) to 15 min (96 atoms, 48 k-points) on 16 vCPUs (AMD EPYC), summing to 11 h.", "phonopy, phonon spectrum and thermal properties from given force constants (12 atoms): 2 s on 4 vCPUs (AMD EPYC).", "phonopy, phonon density of states from given force constants (12 atoms): 1 s on 4 vCPUs (AMD EPYC).", "phonopy, phonon dispersion from given force constants (12 atoms): 1 s on 4 vCPUs (AMD EPYC).", "Together these used 168 vCPU-hours."]}}